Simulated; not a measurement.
{"formula": "ZrAl3", "space_group": "Pm-3m", "property": "Bader charges", "method": {"name": "r²SCAN, with Bader's analysis of the density", "program": "our DFT code", "known_error": "In our tests on over 100 crystals, our DFT code's and VASP's mean charges of an element differed by 0.01 e in the median, and by about 0.3 e at most, in perchlorates, where our DFT code's match a calculation with all the electrons."}, "notes": ["A Bader charge is not an oxidation state: in a salt it's usually smaller, and in an alloy it also counts how the atoms share the space.", "Our own script averages the atoms' charges, and gives any maximum of the density on a bond between two like atoms of a non-metal or metalloid to those atoms.", "Electrons between the atoms, as in an electride, count as an atom's unless the density has a maximum there.", "The remaining notes are on the crystal's structure and ground state.", "A real form can lie above another if it is made at high pressure or temperature. DFT can also misrank two forms, as r²SCAN puts rutile above anatase, and hcp Co above bcc."], "structure": {"cell": {"a": 4.086}, "sites": [["Zr", "1a", 0, 0, 0], ["Al", "3c", 0, 0.5, 0.5]], "relaxed_in": "r²SCAN", "starting_structure": "a calculated one from the Materials Project"}, "values": {"mean_charges_e": {"Zr": 0.8, "Al": -0.27}, "mean_basin_volumes_Å3": {"Zr": 16.5, "Al": 17.2}}, "ground_state": {"method": "r²SCAN", "program": "our DFT code", "energy_above_hull_meV_per_atom": 24, "magnetic_order": "none"}, "notes_on_the_results": {"notes": ["The remaining notes are on the crystal's structure and ground state.", "The crystal lies 24 meV per atom above another structure of this formula, a measured one (COD 2100751) in space group I4/mmm."]}, "run_times": {"this_property": ["Our DFT code, r²SCAN single point with Bader charges (4 atoms, 3,456 k-points): 6 s on 4 vCPUs (AMD EPYC)."]}}